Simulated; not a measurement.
{"material": "amorphous Al₀.₇Ta₀.₃O₁.₈ on Si₃Ge", "family": "amorphous insulators on silicon, germanium and other cubic channels", "design": {"channel": "Si3Ge", "host": "Al", "guest": "Ta", "share": 0.3, "nitrogen": 0}, "what": "one cell of amorphous Al₀.₇Ta₀.₃O₁.₈", "formula": "Al28Ta12O72", "method": "Quenched from the melt with the learned potential PET-MAD, which also gave the vibrations, and relaxed with its cell in r²SCAN (our DFT code). The gap with vibrations is from one snapshot, so its difference from the gap at rest is noisy. A gap is at Γ. It passes over one filled level for every 20 anions, and up to as many empty ones that are spread over fewer than ten atoms. The number of empty levels that are passed over is 3 in r²SCAN, 1 in HSE06, and in dielectric-dependent PBE0 1 at rest and 4 in the snapshot. So those four gaps may not all end on the same level. With 1 empty level passed over in each, and the same filled ones, the gaps would be 4.34, 5.53, 7.19 and 6.74 eV. Our DFT code is version 0.2.0, and VASP is version 6.6.1, in our patched build r10. PET-MAD gives forces in two ways, as the gradient of its energy and by a quicker direct prediction, which needn't agree with it. This cell was quenched with the gradient, and the glasses in the method's own check against measurements with the direct forces. The optical permittivity is from r²SCAN in VASP.", "check_against_measurements": {"summary": "This method failed its check, against internal photoemission from one group on 12 channels and photoemission from seven groups on silicon. Between channels, a change in the insulator's conduction edge over the channel's valence edge was 0.68 eV off (root mean square), where 0.5 was allowed and predicting no change gives 0.70. A change of insulator was 0.69 eV off for electrons, against 0.64, and 0.87 for holes, against 0.92. Without silica, both were about twice as far off as predicting no change. Against internal photoemission, the conduction edges of insulators other than silica lay 0.5 eV too low on silicon, on average, and 0.5 eV too high on germanium. Barriers for holes were 0.7 eV too high on average, and Al₂O₃'s and HfO₂'s on silicon 0.9 to 2.3 eV too high. Nine of the alloy channels weren't compared, SiGe among them. The channel's gap, which the barrier for electrons subtracts, is unchecked, as are the density, the permittivity and the bonds.", "properties": {}}, "caveats": ["By our own rule, a cell is partly crystallised if its cations' strongest Bragg peak is over half a perfect crystal's. Glassy ones have 0.15 to 0.4 of it, and some lie between.", "The hybrid's gaps of these glasses can miss those of real films by about 2 eV either way. Silica's is 9.9 eV against a measured 8.9 (Afanas'ev and Stesmans, 2000)."], "quench_ps": 14.1, "partly_crystallised": false, "density_g_cm3": 4.575, "optical_permittivity_zz": 2.949, "gap_ev": {"r2scan": 4.485, "hse06": 5.525, "dielectric_dependent_pbe0": 7.186, "dielectric_dependent_pbe0_with_vibrations": null}, "cations": {"Al": {"anions_around": 4.429, "median_bond_angstrom": 1.789}, "Ta": {"anions_around": 5.417, "median_bond_angstrom": 1.944}}, "largest_force_left_ev_angstrom": 0.063, "structure_from_learned_potential": {"lattice_angstrom": [[11.421, 0.0, 0.0], [0.0, 11.421, 0.0], [0.0, 0.0, 11.421]], "sites_fractional": [["O", 0.1465, 0.6967, 0.2029], ["O", 0.7477, 0.1195, 0.8466], ["O", 0.5953, 0.6917, 0.9878], ["O", 0.2685, 0.4282, 0.4975], ["Al", 0.2453, 0.1737, 0.8382], ["Al", 0.2613, 0.9713, 0.3818], ["Al", 0.1898, 0.5133, 0.3852], ["Al", 0.9406, 0.706, 0.0225], ["O", 0.5137, 0.477, 0.3085], ["O", 0.7386, 0.791, 0.8083], ["O", 0.9577, 0.3561, 0.1406], ["Al", 0.1737, 0.8222, 0.6278], ["O", 0.3471, 0.2609, 0.9189], ["O", 0.0591, 0.0103, 0.1793], ["O", 0.1717, 0.3057, 0.8014], ["Ta", 0.169, 0.1045, 0.0963], ["Al", 0.5854, 0.3769, 0.2143], ["O", 0.8468, 0.954, 0.7326], ["O", 0.194, 0.2576, 0.1364], ["Al", 0.3981, 0.9739, 0.7724], ["O", 0.8451, 0.7121, 0.3601], ["Al", 0.7991, 0.5662, 0.3944], ["O", 0.516, 0.1056, 0.0102], ["Al", 0.3712, 0.4456, 0.6166], ["O", 0.0891, 0.3855, 0.3688], ["O", 0.0589, 0.4893, 0.6929], ["Al", 0.9572, 0.3531, 0.2944], ["O", 0.1652, 0.8478, 0.0187], ["O", 0.377, 0.9188, 0.9221], ["O", 0.8424, 0.9943, 0.2799], ["O", 0.4381, 0.4639, 0.9128], ["O", 0.0247, 0.7256, 0.6177], ["O", 0.1139, 0.2517, 0.5611], ["Al", 0.7416, 0.239, 0.9377], ["O", 0.6971, 0.8162, 0.2096], ["O", 0.2223, 0.8754, 0.2682], ["O", 0.2875, 0.4868, 0.7391], ["O", 0.9134, 0.199, 0.3165], ["O", 0.8529, 0.6179, 0.7578], ["Al", 0.909, 0.5149, 0.6583], ["Ta", 0.6976, 0.9649, 0.8325], ["Ta", 0.7601, 0.1482, 0.2354], ["O", 0.3127, 0.0445, 0.1296], ["Ta", 0.4733, 0.6004, 0.4041], ["O", 0.6212, 0.5452, 0.8205], ["O", 0.6919, 0.4373, 0.1197], ["O", 0.7696, 0.1803, 0.0807], ["O", 0.4152, 0.98, 0.3694], ["Ta", 0.6622, 0.7696, 0.5132], ["O", 0.4564, 0.3204, 0.1393], ["Ta", 0.0396, 0.303, 0.6934], ["Al", 0.2936, 0.4022, 0.8712], ["Ta", 0.1828, 0.566, 0.0991], ["O", 0.8056, 0.7801, 0.5845], ["O", 0.8479, 0.4638, 0.2967], ["O", 0.3113, 0.2591, 0.3465], ["O", 0.5171, 0.7528, 0.3648], ["Al", 0.9667, 0.7051, 0.4699], ["Al", 0.2009, 0.7472, 0.3564], ["O", 0.9579, 0.7819, 0.8915], ["Ta", 0.2706, 0.7775, 0.9149], ["Al", 0.4316, 0.9908, 0.0494], ["O", 0.2434, 0.4726, 0.2254], ["Al", 0.1983, 0.2908, 0.4402], ["O", 0.3132, 0.6319, 0.3677], ["O", 0.8928, 0.5651, 0.5152], ["O", 0.3127, 0.8559, 0.7141], ["Ta", 0.9901, 0.0338, 0.3734], ["O", 0.4436, 0.5771, 0.5663], ["O", 0.6817, 0.9237, 0.9875], ["O", 0.9967, 0.866, 0.3798], ["Al", 0.1729, 0.5867, 0.7142], ["Al", 0.3124, 0.3235, 0.2118], ["O", 0.5358, 0.7745, 0.6123], ["O", 0.0613, 0.9122, 0.6989], ["Al", 0.1038, 0.8501, 0.164], ["O", 0.8867, 0.3635, 0.666], ["O", 0.1624, 0.6907, 0.8291], ["O", 0.9473, 0.8034, 0.1422], ["Al", 0.3957, 0.7184, 0.6668], ["Al", 0.4977, 0.6057, 0.9088], ["Ta", 0.5487, 0.9191, 0.3017], ["Al", 0.9686, 0.0324, 0.6757], ["Al", 0.6245, 0.8124, 0.0748], ["Al", 0.8455, 0.8339, 0.2587], ["O", 0.9924, 0.1595, 0.7514], ["O", 0.4813, 0.3665, 0.6827], ["O", 0.3193, 0.0946, 0.7381], ["O", 0.6604, 0.9114, 0.4317], ["Al", 0.4784, 0.249, 0.9968], ["O", 0.4946, 0.8788, 0.1389], ["O", 0.8325, 0.3672, 0.9386], ["Al", 0.7311, 0.6451, 0.8652], ["O", 0.2054, 0.4607, 0.9798], ["O", 0.2201, 0.8569, 0.4819], ["O", 0.5524, 0.9736, 0.7614], ["O", 0.6218, 0.0543, 0.2479], ["Al", 0.5488, 0.4067, 0.8107], ["O", 0.0142, 0.573, 0.0626], ["O", 0.1548, 0.0978, 0.9368], ["O", 0.8134, 0.6186, 0.9993], ["O", 0.9438, 0.0553, 0.5248], ["Ta", 0.9105, 0.7912, 0.7372], ["O", 0.6574, 0.6057, 0.4526], ["O", 0.1512, 0.0811, 0.3888], ["Ta", 0.8481, 0.4562, 0.0718], ["O", 0.2492, 0.6788, 0.6177], ["O", 0.4106, 0.6928, 0.82], ["O", 0.6721, 0.2736, 0.2895], ["O", 0.6016, 0.3017, 0.9123], ["O", 0.3097, 0.6626, 0.0288], ["O", 0.0987, 0.6393, 0.4125]]}, "structure_after_r2scan": {"lattice_angstrom": [[10.985, 0.051, 0.131], [0.051, 11.687, 0.008], [0.131, 0.008, 11.533]], "sites_fractional": [["O", 0.1545, 0.6927, 0.2037], ["O", 0.7477, 0.1173, 0.8478], ["O", 0.5926, 0.6907, 0.9881], ["O", 0.2722, 0.4374, 0.4988], ["Al", 0.2364, 0.1765, 0.8429], ["Al", 0.2609, 0.9616, 0.3824], ["Al", 0.1881, 0.5192, 0.3851], ["Al", 0.9437, 0.7129, 0.022], ["O", 0.5229, 0.482, 0.3042], ["O", 0.731, 0.7943, 0.8043], ["O", 0.9574, 0.3816, 0.1513], ["Al", 0.1741, 0.8175, 0.6267], ["O", 0.344, 0.2615, 0.9167], ["O", 0.0599, 0.0027, 0.1797], ["O", 0.1636, 0.3072, 0.8035], ["Ta", 0.1652, 0.1072, 0.1025], ["Al", 0.5919, 0.3803, 0.2093], ["O", 0.8402, 0.9538, 0.7281], ["O", 0.1886, 0.256, 0.1481], ["Al", 0.3903, 0.9748, 0.7728], ["O", 0.8326, 0.7053, 0.3665], ["Al", 0.7989, 0.5572, 0.4084], ["O", 0.5153, 0.1079, 0.0039], ["Al", 0.3747, 0.4509, 0.6205], ["O", 0.0882, 0.3925, 0.3717], ["O", 0.0551, 0.4863, 0.696], ["Al", 0.9518, 0.3516, 0.3014], ["O", 0.1688, 0.8325, 0.0187], ["O", 0.379, 0.9184, 0.9204], ["O", 0.8393, 0.9954, 0.2727], ["O", 0.434, 0.4608, 0.9133], ["O", 0.0335, 0.7176, 0.6292], ["O", 0.1131, 0.2591, 0.5612], ["Al", 0.752, 0.2383, 0.9321], ["O", 0.7002, 0.8166, 0.2047], ["O", 0.2251, 0.8692, 0.2692], ["O", 0.2832, 0.4899, 0.7412], ["O", 0.9178, 0.1951, 0.3068], ["O", 0.8521, 0.6253, 0.7622], ["Al", 0.9013, 0.5158, 0.6672], ["Ta", 0.6918, 0.9687, 0.8313], ["Ta", 0.7598, 0.1453, 0.2245], ["O", 0.3128, 0.0428, 0.1268], ["Ta", 0.4804, 0.5984, 0.4054], ["O", 0.622, 0.5454, 0.8279], ["O", 0.7048, 0.4415, 0.1152], ["O", 0.7819, 0.1812, 0.0726], ["O", 0.4186, 0.9729, 0.3732], ["Ta", 0.6725, 0.7685, 0.5029], ["O", 0.4589, 0.3239, 0.1353], ["Ta", 0.0314, 0.3043, 0.6945], ["Al", 0.2873, 0.4015, 0.8699], ["Ta", 0.1944, 0.5686, 0.0967], ["O", 0.8225, 0.783, 0.5758], ["O", 0.828, 0.4362, 0.3373], ["O", 0.3147, 0.2666, 0.3486], ["O", 0.5275, 0.7473, 0.3635], ["Al", 0.9569, 0.7072, 0.4846], ["Al", 0.1997, 0.7445, 0.3557], ["O", 0.9538, 0.7936, 0.8947], ["Ta", 0.2755, 0.7753, 0.9039], ["Al", 0.437, 0.9897, 0.0449], ["O", 0.2483, 0.4753, 0.2242], ["Al", 0.2025, 0.3063, 0.4452], ["O", 0.3144, 0.6318, 0.3698], ["O", 0.8914, 0.5685, 0.5275], ["O", 0.3079, 0.8525, 0.7222], ["Ta", 0.9838, 0.0341, 0.3708], ["O", 0.4482, 0.578, 0.5687], ["O", 0.6706, 0.9201, 0.9835], ["O", 0.9809, 0.8659, 0.3767], ["Al", 0.1656, 0.5909, 0.7104], ["Al", 0.311, 0.3261, 0.2133], ["O", 0.5424, 0.7778, 0.6052], ["O", 0.0562, 0.9109, 0.6896], ["Al", 0.1093, 0.8466, 0.1638], ["O", 0.8729, 0.3679, 0.6738], ["O", 0.1605, 0.6866, 0.8315], ["O", 0.9498, 0.7999, 0.1462], ["Al", 0.4061, 0.7129, 0.6644], ["Al", 0.4843, 0.603, 0.9208], ["Ta", 0.5541, 0.9157, 0.2952], ["Al", 0.9639, 0.0331, 0.6695], ["Al", 0.6238, 0.8084, 0.0736], ["Al", 0.8493, 0.8325, 0.2676], ["O", 0.988, 0.1581, 0.7436], ["O", 0.4863, 0.3713, 0.6861], ["O", 0.3044, 0.091, 0.7427], ["O", 0.6716, 0.9069, 0.4207], ["Al", 0.4788, 0.2498, 0.9947], ["O", 0.49, 0.8765, 0.1379], ["O", 0.8522, 0.3601, 0.929], ["Al", 0.7227, 0.653, 0.8686], ["O", 0.2021, 0.4555, 0.9866], ["O", 0.2175, 0.8504, 0.4811], ["O", 0.5485, 0.9788, 0.7524], ["O", 0.6166, 0.0513, 0.2363], ["Al", 0.5533, 0.4105, 0.8134], ["O", 0.0215, 0.5824, 0.0551], ["O", 0.1445, 0.1047, 0.9457], ["O", 0.816, 0.6237, 0.9949], ["O", 0.9355, 0.0572, 0.522], ["Ta", 0.9096, 0.794, 0.7412], ["O", 0.6557, 0.6019, 0.4677], ["O", 0.1503, 0.0699, 0.3849], ["Ta", 0.8599, 0.4617, 0.0512], ["O", 0.2557, 0.6798, 0.6199], ["O", 0.4194, 0.6914, 0.8153], ["O", 0.6672, 0.267, 0.2772], ["O", 0.6079, 0.3048, 0.9122], ["O", 0.3296, 0.6549, 0.0151], ["O", 0.0915, 0.6432, 0.4141]]}, "notes_on_the_results": {"why_null": "Values of dielectric_dependent_pbe0_with_vibrations that aren't known to be sound are left out."}, "run_times": ["r²SCAN and HSE06 on the channel's crystal in our DFT code (8 atoms): 120 s on 16 vCPUs (Intel Xeon).", "melt and quench of the insulator on the channel with PET-MAD, 10 runs (233 atoms): 605 to 1,490 s each on 16 vCPUs (AMD EPYC, Intel Xeon).", "r²SCAN relaxation of the stack in our DFT code, 10 runs (233 atoms): 104 to 267 s each on 16 vCPUs (AMD EPYC, Intel Xeon).", "melt, quench and vibrations of the glass with PET-MAD, on its energy's gradient, 6 runs (112 atoms): 3,404 to 3,529 s each on 4 vCPUs (AMD EPYC).", "r²SCAN relaxation of the glass in our DFT code, 6 runs (112 atoms): 133 to 341 s each on 16 vCPUs (AMD EPYC, Intel Xeon).", "levels of the glass in our DFT code, once with HSE06 and twice with dielectric-dependent PBE0, 6 runs (112 atoms): 190 to 817 s each on 16 vCPUs (AMD EPYC, Intel Xeon)."]}